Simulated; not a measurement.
{"series": "P in place of Co at the interfaces of CoSi2 (fluorite)", "what_changes": "the other material or the faces that meet", "about": "These values are gathered from the members' own records, and the series may have further members that aren't given here. A pair of members is compared in the methods that have both. The methods disagree on it if two put it in opposite orders, each by more than any stated margin, and it's otherwise too close to tell if one is within that margin. Signs are counted likewise. A percentage is null where the mean size is within the margin. Agreement between methods doesn't show that they're right.", "quantities": [{"quantity": "segregation energy, in eV: the guest's lowest form at the interface less its lowest in the bulk, so negative where it's bound"}, {"quantity": "change in the ideal work of separation, in eV for each guest, when the interface is parted into two free faces, with the guest on the face of the wire", "methods_and_checks": [{"for": ["coincidence interface of Si-terminated CoSi2(111) with two sheets of graphene"], "about": "r²SCAN+rVV10 relaxations, from a learned potential's search, with the other methods as single points on those structures, scaled to their own lattices. They're at 0 K, with one guest in a small periodic cell. A guest is kept to its named sort of site, in the bulk too, though it may prefer another. In our tests on 6 cases at interfaces, twice the area moved the lowest segregation energy by 0.04 eV on average (8% of the mean size, and at most 0.11 eV), and the change in the work of separation by 0.07 eV on average (8% of the mean size, and at most 0.18 eV). Harder searches on other potentials found a form over 0.05 eV lower, in the bulk or at the interface, in none of 20 random cases, and on the faces in 4 of 20. None of those tests had a compound wire or SiO2. This sort missed its lab check, of the sign of a guest's effect on adhesion. With the guest in the lowest form that counted on either face, r²SCAN (in some cases r²SCAN+rVV10) had the right sign in 12 of 13 cases where it lowers a measured adhesion, and in 6 of 11 where it raises one (3 of 11 before we found values on oxides' faces unsound, and stopped counting them). With the guest kept on the wire's face those were 9 of 13 and 9 of 11. Most of the measurements are loose, and a bare face can be far more reactive than a real one."}, {"for": ["coincidence interface of Si-terminated CoSi2(111) with Si-terminated 3C-SiC(111)", "coincidence interface of Si-terminated CoSi2(111) with β-Si3N4(0001)", "coincidence interface of Si-terminated CoSi2(111) with N-terminated WC-type TaN(0001)", "coincidence interface of Si-terminated CoSi2(111) with N-terminated wurtzite AlN(000-1)", "coincidence interface of Si-terminated CoSi2(111) with Ru(0001)", "coincidence interface of Si-terminated CoSi2(111) with Ta-terminated WC-type TaN(0001)", "coincidence interface of Si-terminated CoSi2(111) with Ti(0001)"], "about": "r²SCAN relaxations, from a learned potential's search, with the other methods as single points on those structures, scaled to their own lattices. They're at 0 K, with one guest in a small periodic cell. A guest is kept to its named sort of site, in the bulk too, though it may prefer another. In our tests on 6 cases at interfaces, twice the area moved the lowest segregation energy by 0.04 eV on average (8% of the mean size, and at most 0.11 eV), and the change in the work of separation by 0.07 eV on average (8% of the mean size, and at most 0.18 eV). Harder searches on other potentials found a form over 0.05 eV lower, in the bulk or at the interface, in none of 20 random cases, and on the faces in 4 of 20. None of those tests had a compound wire or SiO2. This sort missed its lab check, of the sign of a guest's effect on adhesion. With the guest in the lowest form that counted on either face, r²SCAN (in some cases r²SCAN+rVV10) had the right sign in 12 of 13 cases where it lowers a measured adhesion, and in 6 of 11 where it raises one (3 of 11 before we found values on oxides' faces unsound, and stopped counting them). With the guest kept on the wire's face those were 9 of 13 and 9 of 11. Most of the measurements are loose, and a bare face can be far more reactive than a real one."}], "members": [{"member": "coincidence interface of Si-terminated CoSi2(111) with two sheets of graphene", "r²SCAN+rVV10": 0.02, "rev-vdW-DF2": 0.04, "RPBE+D4": 0.09}, {"member": "coincidence interface of Si-terminated CoSi2(111) with Si-terminated 3C-SiC(111)", "note": "In r²SCAN, PBEsol and RPBE, on the faces, the cell without the guest is magnetic, and the guest can change its moments.", "r²SCAN": -1.48, "PBEsol": -1.37, "RPBE": -1.28}, {"member": "coincidence interface of Si-terminated CoSi2(111) with β-Si3N4(0001)", "note": "This cell is only 7.5 Å wide, so its energies depend on the coverage. So its faces are metastable, and the value of a guest that disturbs them is unsure by up to about 0.8 eV. ", "r²SCAN": -0.37, "PBEsol": -0.37, "RPBE": -0.36}, {"member": "coincidence interface of Si-terminated CoSi2(111) with N-terminated WC-type TaN(0001)", "note": "The clean CoSi2 parts more easily within itself, so this isn't where the joint would break, and its own atoms may also gain by staying on the other face. So its faces are metastable, and the value of a guest that disturbs them is unsure by up to about 1.6 eV.", "r²SCAN": -1.01, "PBEsol": -0.95, "RPBE": -0.94}, {"member": "coincidence interface of Si-terminated CoSi2(111) with N-terminated wurtzite AlN(000-1)", "note": "In r²SCAN, PBEsol and RPBE, on the faces, the cell without the guest is magnetic, and the guest can change its moments. The clean CoSi2 parts more easily within itself, so this isn't where the joint would break, and its own atoms may also gain by staying on the other face.", "r²SCAN": -1.44, "PBEsol": -1.5, "RPBE": -1.16}, {"member": "coincidence interface of Si-terminated CoSi2(111) with Ru(0001)", "note": "The clean CoSi2 parts more easily within itself, so this isn't where the joint would break, and its own atoms may also gain by staying on the other face.", "r²SCAN": -1.1, "PBEsol": -0.83, "RPBE": -0.86}, {"member": "coincidence interface of Si-terminated CoSi2(111) with Ta-terminated WC-type TaN(0001)", "note": "The clean CoSi2 parts more easily within itself, so this isn't where the joint would break, and its own atoms may also gain by staying on the other face.", "r²SCAN": -1.45, "PBEsol": -1.17, "RPBE": -1.16}, {"member": "coincidence interface of Si-terminated CoSi2(111) with Ti(0001)", "note": "A form that counts at the interface moves three or more of the host's atoms by over 0.6 Å in this narrow cell, so its energy may depend on the coverage. In r²SCAN, at the interface, the cell without the guest is magnetic, which may be an artefact. In r²SCAN, PBEsol and RPBE, on the faces, the cell without the guest is magnetic, and the guest can change its moments. The clean CoSi2 parts more easily within itself, so this isn't where the joint would break, and its own atoms may also gain by staying on the other face.", "r²SCAN": -1.47, "PBEsol": -1.21, "RPBE": -1.17}], "agreement": {"margin": 0.05, "all methods": {"on_each_member's_sign": {"agree": 7, "disagree": 0, "too_close_to_tell": 1}, "on_each_pair's_order": {"agree": 14, "disagree": 2, "too_close_to_tell": 5}}, "PBEsol against r²SCAN": {"on_each_member's_sign": {"agree": 7, "disagree": 0}, "on_each_pair's_order": {"agree": 14, "disagree": 1, "too_close_to_tell": 6}, "mean_difference": 0.131, "mean_absolute_difference_as_percent_of_the_mean_size": 12.5, "mean_absolute_difference_in_changes_between_members_as_percent_of_their_mean_size": 38.3}, "RPBE against r²SCAN": {"on_each_member's_sign": {"agree": 7, "disagree": 0}, "on_each_pair's_order": {"agree": 14, "disagree": 1, "too_close_to_tell": 6}, "mean_difference": 0.199, "mean_absolute_difference_as_percent_of_the_mean_size": 16.7, "mean_absolute_difference_in_changes_between_members_as_percent_of_their_mean_size": 30.2}}}, {"quantity": "change in the ideal work of separation, in eV for each guest, when the interface is parted into two free faces, with the guest on the face of the other material", "methods_and_checks": ["r²SCAN relaxations, from a learned potential's search, with the other methods as single points on those structures, scaled to their own lattices. They're at 0 K, with one guest in a small periodic cell. A guest is kept to its named sort of site, in the bulk too, though it may prefer another. In our tests on 6 cases at interfaces, twice the area moved the lowest segregation energy by 0.04 eV on average (8% of the mean size, and at most 0.11 eV), and the change in the work of separation by 0.07 eV on average (8% of the mean size, and at most 0.18 eV). Harder searches on other potentials found a form over 0.05 eV lower, in the bulk or at the interface, in none of 20 random cases, and on the faces in 4 of 20. None of those tests had a compound wire or SiO2. This sort missed its lab check, of the sign of a guest's effect on adhesion. With the guest in the lowest form that counted on either face, r²SCAN (in some cases r²SCAN+rVV10) had the right sign in 12 of 13 cases where it lowers a measured adhesion, and in 6 of 11 where it raises one (3 of 11 before we found values on oxides' faces unsound, and stopped counting them). With the guest kept on the wire's face those were 9 of 13 and 9 of 11. Most of the measurements are loose, and a bare face can be far more reactive than a real one."], "members": [{"member": "coincidence interface of Si-terminated CoSi2(111) with Ru(0001)", "note": "The clean CoSi2 parts more easily within itself, so this isn't where the joint would break, and its own atoms may also gain by staying on the other face.", "r²SCAN": -1.88, "PBEsol": -1.49, "RPBE": -1.6}, {"member": "coincidence interface of Si-terminated CoSi2(111) with Ta-terminated WC-type TaN(0001)", "note": "The clean CoSi2 parts more easily within itself, so this isn't where the joint would break, and its own atoms may also gain by staying on the other face.", "r²SCAN": -2.38, "PBEsol": -1.82, "RPBE": -2.11}, {"member": "coincidence interface of Si-terminated CoSi2(111) with Ti(0001)", "note": "A form that counts at the interface moves three or more of the host's atoms by over 0.6 Å in this narrow cell, so its energy may depend on the coverage. In r²SCAN, at the interface, the cell without the guest is magnetic, which may be an artefact. In r²SCAN, PBEsol and RPBE, on the faces, the cell without the guest is magnetic, and the guest can change its moments. The clean CoSi2 parts more easily within itself, so this isn't where the joint would break, and its own atoms may also gain by staying on the other face.", "r²SCAN": -2.17, "PBEsol": -1.91, "RPBE": -1.9}], "agreement": {"margin": 0.05, "all methods": {"on_each_member's_sign": {"agree": 3, "disagree": 0}, "on_each_pair's_order": {"agree": 2, "disagree": 1}}, "PBEsol against r²SCAN": {"on_each_member's_sign": {"agree": 3, "disagree": 0}, "on_each_pair's_order": {"agree": 2, "disagree": 1}, "mean_difference": 0.403, "mean_absolute_difference_as_percent_of_the_mean_size": 18.8, "mean_absolute_difference_in_changes_between_members_as_percent_of_their_mean_size": 60.0}, "RPBE against r²SCAN": {"on_each_member's_sign": {"agree": 3, "disagree": 0}, "on_each_pair's_order": {"agree": 3, "disagree": 0}, "mean_difference": 0.273, "mean_absolute_difference_as_percent_of_the_mean_size": 12.8, "mean_absolute_difference_in_changes_between_members_as_percent_of_their_mean_size": 2.0}}}]}